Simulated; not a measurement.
{"property": "adsorption energy", "adsorbate": "F", "adsorbate_name": "fluorine atom", "adsorbate_formula": "F", "surface": "TiN(111), with a full layer of NH in the places of the next N", "series": ["Adsorption of single atoms on TiN(111), with a full layer of NH in the places of the next N, changing the element", "Adsorption of the radicals CH3, NH2, OH and F on TiN(111), with a full layer of NH in the places of the next N, changing the element", "Adsorption of F on NHx-ended nitrides, changing the nitride", "Adsorption of F on TiN(111), changing how the surface is ended"], "definition": "The energy of the slab with one adsorbate, less those of the relaxed clean slab and the free adsorbate, so that a negative one means binding. It has no zero-point, thermal or spin–orbit term.", "method": "Plane-wave PAW DFT, with a dipole correction and Gaussian smearing of 0.2 eV, extrapolated to none. r²SCAN+rVV10 relaxed the slabs at a cutoff of 570 eV with a shifted 2×2 mesh, and their energies are single points with a shifted 3×3 mesh. rev-vdW-DF2, vdW-DF2 and RPBE each relaxed the lowest structure and its references again, with no search of its own (so a looser form may be lower in it) and with the slab scaled to its own lattice, at 510 eV (570 for vdW-DF2). The free adsorbate is in a box, at Γ with 0.01 eV of smearing. The DFT code's cutoffs are the middle of a smooth edge, and its single points have its search for lower electronic states. The slab's runs have no spin, and that with the adsorbate was tested for a magnetic state.", "slab": "The slab was cut from the bulk crystal, with 7 atomic layers, of which 4 are Ti. The lowest 3 are held at the bulk's places. A held layer of O covers its back. Its cell has 48 Ti, 48 N, 12 H and 12 O, and one adsorbate on one side, which is 1.08 per nm².", "search": "DFT took a few steps in 13 trials, and went on to relax 4. The search didn't look for reactions with the surface or for sites beneath it, which may lie lower. Starts were put in contact, so a barrier may lie between the gas and a structure here.", "known_errors": "This sort of face wasn't checked against measurements. On others r²SCAN+rVV10 mostly bound small adsorbates too strongly, with mean errors of 23% for atoms, radicals and CO on bare metals, 31% for other molecules there and 41% on bare conducting compounds. Against the RPA on its own structures, on Cu, Ru, Mo and TiN, r²SCAN+rVV10 bound molecules more strongly by 0.42 eV on average (44%, in 38 cases), and atoms and radicals by 0.45 eV (12%, in 17). rev-vdW-DF2 did so by 21% and 13%. In 70 random cases, two searches that were at least as thorough as this one differed by over 0.05 eV in five (by up to 1.2 eV, or about 50%), and in a sixth only one of them found a minimum with the molecule whole. So a lower structure is missed in a few per cent or more. In 25 cases, 1.3 to 2 times the area moved the energy by 0.02 eV on average (1%), and 0.19 at most. On ten metallic faces two more held layers moved CO's and O's energies by 0.06 eV on average (2%), and by 0.13 at most.", "notes": ["The full, ordered layer is an idealised ending."], "adsorption_energy_eV": {"r²SCAN+rVV10": -4.37, "rev-vdW-DF2": -4.38, "vdW-DF2": -4.91, "RPBE": -4.34}, "the_same_from_half_of_F2_eV": {"r²SCAN+rVV10": -3.51, "rev-vdW-DF2": -3.2, "vdW-DF2": -3.99, "RPBE": -3.35}, "in_r²SCAN+rVV10": {"geometry": {"about": "A bond here is a distance within 0.4 Å of the sum of two covalent radii, or 0.3 Å with H.", "binding": "It is bonded to 1 Ti of the surface. Within the slab 3 Ti–N bonds opened.", "bonds_to_the_surface": {"adsorbate F to surface Ti (which had 6 N among its neighbours)": {"ang": [1.78], "bond_index_ICOBI": [0.84]}}, "height_of_its_lowest_F_over_the_outermost_N_ang": 2.46, "largest_move_in_the_slab_but_for_H_ang": {"Ti": 1.77}, "shortest_distance_to_its_periodic_images_ang": 10.35}, "parts_of_the_energy_eV": {"straining_the_slab": 2.85, "joining_the_two_in_those_shapes": -7.22}, "rVV10's_term_within_the_whole_eV": 0.05, "bader_charges_e": {"net_on_the_adsorbate's_atoms": -0.68, "at_its_closest_bonds_before_and_after": {"surface Ti (which had 6 N among its neighbours)": [2.0, 2.17]}}, "work_function_clean_and_covered_eV": [2.49, 3.04], "d_band_centre_of_the_clean_site_from_the_fermi_level_eV": {"Ti": 1.08}, "moments_muB": {"free_adsorbate": 1.0, "clean_slab": 0.0, "slab_with_the_adsorbate": 0.0, "of_which_on_the_adsorbate_by_hirshfeld": 0.0}, "vibrations": {"about": "Harmonic and unscaled. The slab is fixed but for atoms bonded to the adsorbate (unless 6.5 or more times as heavy as their partner), so some modes are partly the slab's. The zero-point change is with all of it fixed. The adsorbed list has only modes with over 12% of their kinetic energy on the adsorbate. Modes against the surface are rough, and those under 100 cm⁻¹ aren't listed.", "adsorbed_per_cm": [704], "change_of_zero_point_energy_on_adsorption_eV": 0.05}, "other_relaxed_structures": [{"binding": "It has become HF (with H from the slab, with no bond to the surface). Within the slab 1 N–H bond opened.", "energy_from_the_same_zero_eV": -3.96}], "structure": {"about": "In Å, from the slab's nearest atom, with z along the outward normal.", "cell_ang": [[10.347, 0.0, 0.0], [-5.174, 8.961, 0.0], [0.0, 0.0, 27.0]], "adsorbate": ["F 0.00 0.00 1.79"], "nearest_atoms_of_the_slab": ["Ti 0.00 0.00 0.00", "H -1.22 2.10 0.28", "H 2.43 -0.01 0.28", "H -1.22 -2.11 0.27", "N -0.91 1.58 -0.54", "N 1.83 0.00 -0.54", "N -0.91 -1.58 -0.55", "H 1.72 2.98 0.30", "H 1.72 -3.00 0.30", "H -3.45 -0.01 0.30", "N 0.88 -1.52 -3.03", "N 0.88 1.52 -3.03", "N -1.76 0.00 -3.03"]}}, "as_the_other_functionals_relaxed_it": {"rev-vdW-DF2": {"lattice_longer_by_percent": 0.1, "bond_from_its_F_to_Ti_ang": 1.8}, "vdW-DF2": {"lattice_longer_by_percent": 2.5, "bond_from_its_F_to_Ti_ang": 1.82}, "RPBE": {"lattice_longer_by_percent": 1.2, "bond_from_its_F_to_Ti_ang": 1.81}}, "orbital_levels_from_the_vacuum_eV": {"about": "An empty level within 1.2 eV of the vacuum is left out.", "r²SCAN+rVV10": {"free_adsorbate": {"highest_filled": -10.74, "lowest_empty": -8.07}}}, "runs_below": "They are those on the slab with its adsorbate, and any that ran out of memory. The references' had like inputs, and are left out with their warnings. The first steps were stopped after six on purpose, which the DFT code can call a failure.", "run_times": ["relaxations with a learned potential, and not DFT (121 atoms): 5 s on one shared H100.", "search for poses with the learned potential PET-MAD-S 1.6.0 and D3 (121 atoms): 457 s on 16 vCPUs (AMD EPYC).", "r²SCAN+rVV10 first steps from several poses in the DFT code, 4 runs (121 atoms): 363 to 1,375 s each on 8 vCPUs (AMD EPYC).", "r²SCAN+rVV10 relaxation, 3 runs (121 atoms): 365 to 535 s each on 8 vCPUs (AMD EPYC, Intel Xeon).", "r²SCAN+rVV10 forces at displaced structures, for vibrations, in the DFT code (121 atoms): 788 s on 8 vCPUs (AMD EPYC).", "r²SCAN+rVV10 single point (121 atoms): 844 s on 16 vCPUs (AMD EPYC).", "r²SCAN+rVV10 single point (121 atoms): 439 s on 8 vCPUs (AMD EPYC).", "rev-vdW-DF2 relaxation (121 atoms): 139 s on 8 vCPUs (Intel Xeon).", "rev-vdW-DF2 single point (121 atoms): 146 s on 8 vCPUs (AMD EPYC).", "vdW-DF2 relaxation (121 atoms): 195 s on 8 vCPUs (Intel Xeon).", "vdW-DF2 single point (121 atoms): 179 s on 8 vCPUs (AMD EPYC).", "RPBE relaxation (121 atoms): 101 s on 8 vCPUs (AMD EPYC).", "RPBE single point (121 atoms): 108 s on 8 vCPUs (AMD EPYC)."]}